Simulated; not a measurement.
{"formula": "LaCu3Te3", "space_group": "R-3", "property": "Bader charges", "method": {"name": "r²SCAN+rVV10, with Bader's analysis of the density", "program": "our DFT code", "known_error": "In our tests on over 100 crystals, our DFT code's and VASP's mean charges of an element differed by 0.01 e in the median, and by about 0.3 e at most, in perchlorates, where our DFT code's match a calculation with all the electrons."}, "notes": ["A Bader charge is not an oxidation state: in a salt it's usually smaller, and in an alloy it also counts how the atoms share the space.", "Our own script averages the atoms' charges, and gives any maximum of the density on a bond between two like atoms of a non-metal or metalloid to those atoms.", "The values leave out spin–orbit coupling.", "The remaining notes are on the crystal's structure and ground state.", "r²SCAN+rVV10 puts Cu's and Ag's filled d levels too high, so such a compound's gap is typically 0.6 to 1.1 eV too narrow, and can close.", "With spin–orbit coupling a gap in r²SCAN+rVV10 is usually too narrow, so it needn't be nearer the real one than the gap without."], "values": {"mean_charges_e": {"La": 1.63, "Cu": 0.21, "Te": -0.75}, "mean_basin_volumes_Å3": {"La": 22.6, "Cu": 15.8, "Te": 34.8}}, "structure": {"cell": {"a": 7.476, "c": 21.628}, "sites": [["La", "6c", 0, 0, 0.166], ["Cu", "18f", 0.0087, 0.3623, 0.6241], ["Te", "18f", 0.0025, 0.3155, 0.4128]], "relaxed_in": "r²SCAN+rVV10", "starting_structure": "a calculated one from the Alexandria database"}, "ground_state": {"method": "r²SCAN+rVV10", "program": "our DFT code", "energy_above_hull_meV_per_atom": 74, "magnetic_order": "none"}, "run_times": {"this_property": ["Our DFT code, r²SCAN+rVV10 single point with Bader charges (14 atoms, 100 k-points): 50 s on 4 vCPUs (AMD EPYC)."]}}